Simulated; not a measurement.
{"formula": "C10H14AgNO6S", "space_group": "P2_1", "property": "refractive index and optical absorption", "method": {"name": "r²SCAN+rVV10 by independent particles, moved to HSE06's gap, without excitons, local fields, phonons or spin–orbit coupling", "program": "dft", "known_error": "In our tests on three crystals of molecules or rare-gas atoms the refractive index was 6 to 9% too high, partly because their relaxed cells are denser than the measured ones."}, "notes": ["Local fields, which are strong in a molecule or a molecular ion, would lower the index most along its bonds, and can halve the birefringence, though they hardly changed a carbonate's.", "The onsets rest on HSE06's gap, which is too narrow in such crystals, and leave out excitons, which lower a real edge and so take back much of that error, or reverse it. In our two tests, that gap lay 0.3 and 0.4 eV above the measured edge of absorption.", "The remaining notes are on the crystal's structure and ground state.", "r²SCAN+rVV10 puts Cu's and Ag's filled d levels too high, so such a compound's gap is typically 0.6 to 1.1 eV too narrow, and can close."], "caution": "The crystal's structure or ground state is in some doubt; see the notes after the results.", "values": {"refractive_index_at_long_wavelengths": 1.83, "electronic_permittivity": 3.36, "refractive_index_at_589_nm": 1.92, "refractive_index_at_589_nm_by_polarisation": {"along b": 1.83, "at 30° from c": 1.87, "at 59° from a": 2.04}, "birefringence_at_long_wavelengths": 0.167, "birefringence_at_589_nm": 0.216, "abbe_number": 11, "onset_of_direct_absorption_at_1_per_μm_eV": 3.17, "onset_above_band_gap_eV": 0.0, "onset_of_direct_absorption_at_10_per_μm_eV": 3.33, "direct_absorption_at_589_nm_per_μm": 0, "efficiency_of_an_ideal_solar_cell_0.5_μm_thick_by_direct_absorption_percent": 2.8}, "structure": {"cell": {"a": 9.161, "b": 8.489, "c": 8.978, "beta": 118.56}, "sites": [["Ag", "2a", 0.2553, -0.0189, 0.2595], ["C", "2a", 0.0606, 0.6267, 0.0716], ["C", "2a", 0.0899, 0.5415, 0.2146], ["C", "2a", 0.1876, 0.6384, 0.0248], ["C", "2a", 0.2392, 0.4573, 0.3059], ["C", "2a", 0.2653, 0.3646, 0.4474], ["C", "2a", 0.3332, 0.5571, 0.1109], ["C", "2a", 0.3626, 0.4592, 0.2503], ["C", "2a", 0.4064, 0.2759, 0.5313], ["C", "2a", 0.4726, 0.7739, 0.5235], ["C", "2a", 0.4958, 0.8615, 0.6628], ["O", "2a", 0.0497, 0.9661, 0.3248], ["O", "2a", 0.2574, 0.6922, 0.6562], ["O", "2a", 0.2356, 0.9775, 0.6736], ["O", "2a", 0.2415, 0.2712, 0.8168], ["O", "2a", 0.4335, 1.0175, 0.1589], ["O", "2a", 0.4357, 0.831, 0.9187], ["N", "2a", 0.0925, 0.1928, 1.0324], ["H", "2a", -0.0036, 0.535, 0.2559], ["H", "2a", 0.0895, 0.284, 0.1035], ["H", "2a", 0.0944, 0.9648, 0.4476], ["H", "2a", 0.0482, 0.3984, 0.7248], ["H", "2a", 0.1628, 0.2159, 0.9749], ["H", "2a", 0.1713, 0.3644, 0.4882], ["H", "2a", 0.1656, 0.7078, 0.9145], ["H", "2a", 0.2467, 0.1689, 0.77], ["H", "2a", 0.4282, 0.9463, 0.0705], ["H", "2a", 0.3659, 0.6967, 0.4635], ["H", "2a", 0.3517, 0.2888, 0.9122], ["H", "2a", 0.4255, 0.2058, 0.6397], ["H", "2a", 0.4257, 0.568, 0.0693], ["H", "2a", 0.5504, 1.0389, 0.2347], ["S", "2a", 0.3445, 0.8376, 0.7323]], "relaxed_in": "r²SCAN+rVV10", "starting_structure": "a measured one from the Crystallography Open Database"}, "ground_state": {"method": "r²SCAN+rVV10", "program": "dft", "energy_above_hull_meV_per_atom": 179, "magnetic_order": "none"}, "notes_on_the_results": {"notes": ["Every transition is moved up by 0.77 eV, which makes the least direct gap 3.17 eV, as in HSE06. That is also its band gap.", "The transition across r²SCAN+rVV10's least direct gap, at Γ, is weak: its Kane energy 2|p|²/m is 0.39 eV, as a mean over polarisations. The first transition at that point whose mean Kane energy is 1 eV or more lies 1.22 eV higher.", "Some polarisation reaches 1 per μm at 3.17 eV, and at 3.40 eV all of them do, a spread of 0.22 eV. The first polarisation lies nearly perpendicular to the ab plane and the last at 5° from a, 87° apart.", "Up to 10 eV, the mean ε₂, smoothed by 0.1 eV, has peaks of 1.8 at 3.5 eV, 5.3 at 4.5 eV, 2.1 at 5.2 eV and 1.9 at 7.4 eV.", "Sunlight (AM1.5G) offers 1.1 mA/cm² above the band gap of 3.17 eV, of which a film 500 nm thick on a mirror, with no reflection at its front, absorbs 1.1. With only the radiative loss of a perfect absorber with that gap, a film's efficiency would be 2.8%.", "The remaining notes are on the crystal's structure and ground state.", "The crystal's relaxation moved far from the starting structure.", "Its volume ends 10% smaller and its cell's c ends 6% shorter than in the measured structure from which it began. The calculation leaves out thermal and zero-point expansion."]}, "run_times": {"this_property": ["HSE06 single point with band energies (66 atoms, 20 k-points, bands at 7 k-points): 89 s on 32 vCPUs (Intel Xeon).", "r²SCAN+rVV10 single point with independent-particle optics (66 atoms, 36 k-points, 18-point k-mesh for the optics, 273 bands, k·p interpolation between the k-points): 91 s on 16 vCPUs (Intel Xeon).", "r²SCAN+rVV10 single point with independent-particle optics (66 atoms, 36 k-points, 1 k-point for the optics, 84 empty bands): 63 s on 16 vCPUs (Intel Xeon).", "Together these used 89 vCPU-minutes."]}}